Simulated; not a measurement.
{"formula": "Mo3Sb7", "space_group": "Im-3m", "property": "sound speeds, the Debye temperature, and rough estimates of the thermal conductivity", "method": {"name": "Christoffel's equation for sound, starting from the crystal as relaxed in r²SCAN", "program": "VASP 6.6.1", "run_in": "r²SCAN", "by_quantity": ["Debye temperature, longitudinal speed of sound, transverse speed of sound: r²SCAN, from the elastic constants"], "in_general": "The elastic constants, from strained cells in the ground state's own method, give the speeds and the Debye temperature. Cahill's model gives the conductivity of a glass, and Slack's formula a rough one for the crystal, with no scattering calculated and the anharmonicity guessed from Poisson's ratio. In our test on 51 measured crystals, with r²SCAN's elastic constants, Slack's was typically off by a factor of 2.6, either way. The ground state's own program gives the stresses. Our own scripts fit the elastic constants to them, and apply the published formulas."}, "values": {"longitudinal_sound_speed_of_a_polycrystal_in_km/s": 4.73, "shear_sound_speed_of_a_polycrystal_in_km/s": 2.57, "Debye_mean_of_the_sound_speeds_in_km/s": 2.86, "highest_sound_speed_in_any_direction_in_km/s": 4.88, "lowest_sound_speed_in_any_direction_in_km/s": 2.31, "acoustic_impedance_of_a_polycrystal_in_MRayl": 40.2, "Debye_temperature_from_the_elastic_constants_in_K": 303, "least_lattice_thermal_conductivity_at_300_K_by_Cahill's_model_in_W/(m_K)": 0.65, "lattice_thermal_conductivity_at_300_K_by_Slack's_formula_in_W/(m_K)": null}, "structure": {"cell": {"a": 9.626}, "sites": [["Mo", "12e", 0.3421, 0, 0], ["Sb", "12d", 0.25, 0, 0.5], ["Sb", "16f", 0.1606, 0.1606, 0.1606]], "relaxed_in": "r²SCAN", "starting_structure": "a calculated one from the Alexandria database"}, "notes_on_the_results": {"notes": ["Sound, from the elastic constants by VASP's r²SCAN: in a polycrystal 4.73 km/s lengthwise and 2.57 in shear, from a bulk modulus of 115 GPa, a shear modulus of 56.2 GPa and a density of 8.49 g/cm³. Its acoustic impedance is 40.2 MRayl.", "The three waves' speeds in km/s are 4.54, 2.77 and 2.77 along a. Over all directions they range from 2.31 to 4.88.", "Debye temperature: 303 K, from a mean speed of 2.86 km/s, which is over the single crystal's directions and weights the slowest waves most.", "Cahill's model gives 0.65 W/(m K) at 300 K for the conductivity that its lattice would have as a glass, which is roughly the least that it could have.", "In r²SCAN it is a metal, whose electrons carry and scatter heat, so Slack's estimate is left out."]}, "run_times": {"this_calculation": ["The learned potential PET-OMat, finite-difference Hessian to precondition DFT's relaxation, 2 runs (20 atoms): 19 to 20 s each on 4 vCPUs (AMD EPYC).", "VASP, r²SCAN relaxation in a fixed cell for the elastic constants, 2 runs (20 atoms, 7×7×7 k-mesh): 99 min (5 steps) and 3.9 h (13 steps) on 32 vCPUs (AMD EPYC).", "Together these used 177 vCPU-hours."]}}